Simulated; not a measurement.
{"series": "Core levels after adsorption of the hydrides of Si, P, S and Cl on bare RuAl(110)", "what_changes": "the element", "about": "These values are gathered from the members' own records, and the series may have further members that aren't given here. A pair of members is compared in the methods that have both. The methods disagree on it if two put it in opposite orders, each by more than any stated margin, and it's otherwise too close to tell if one is within that margin. Signs are counted likewise. A percentage is null where the mean size is within the margin. Agreement between methods doesn't show that they're right.", "quantities": [{"quantity": "shift of the named atom's line from the free molecule's, in eV", "methods_and_checks": ["Plane-wave PAW DFT in VASP 6.6.1, as the difference of total energies with and without a core hole, corrected on a surface for the hole's periodic images. Each functional takes the same structure, which r²SCAN+rVV10 in our DFT code relaxed, mostly from a learned potential's proposal. Each element's binding energies are tied to one measured line, so the functionals' agreement on their size shows little, and it's their changes between members that test them. The runs have a frozen core, and on our test molecules r²SCAN's 2p shifts of Al, Si, P and S were on average 6 to 7% larger than all-electron PySCF's, by up to 0.6 eV, and some metals' were off by as large a share or more. A small shift whose initial- and final-state parts nearly cancel can be off by a larger one. A member with unlike atoms of an element gives the sort that its note names. Unless the quantity names an element, that atom can be of another element from one member to the next, as the one that binds comes first. Outside metals each face has its own zero, its vacuum level, so a change of binding energy between faces includes that of their potentials, and spectra wouldn't show it as it stands. Members can differ in their site and coverage, and their own records have the known errors."], "members": [{"member": "PH3", "note": "2p3/2 of P in PH3, bonded to 3 H, and to Ru of the surface; counted from free PH3's P bonded to 3 H; its sort is unchecked against measurements", "r²SCAN": -1.71, "RPBE": -1.88, "PBEsol": -1.71}, {"member": "H2S", "note": "2p3/2 of S in H2S, bonded to 2 H, and to 2 Ru of the surface; counted from free H2S's S bonded to 2 H; its sort is unchecked against measurements", "r²SCAN": -1.16, "RPBE": -1.39, "PBEsol": -1.17}, {"member": "HCl", "note": "2p3/2 of Cl in HCl, bonded to H, and to Ru of the surface; counted from free HCl's Cl bonded to H; its sort is unchecked against measurements", "r²SCAN": -1.93, "RPBE": -2.17, "PBEsol": -1.97}], "agreement": {"margin": 0.1, "all methods": {"on_each_member's_sign": {"agree": 3, "disagree": 0}, "on_each_pair's_order": {"agree": 3, "disagree": 0}}, "RPBE against r²SCAN": {"on_each_member's_sign": {"agree": 3, "disagree": 0}, "on_each_pair's_order": {"agree": 3, "disagree": 0}, "mean_difference": -0.213, "mean_absolute_difference_as_percent_of_the_mean_size": 13.3, "mean_absolute_difference_in_changes_between_members_as_percent_of_their_mean_size": 9.1}, "PBEsol against r²SCAN": {"on_each_member's_sign": {"agree": 3, "disagree": 0}, "on_each_pair's_order": {"agree": 3, "disagree": 0}, "mean_difference": -0.0167, "mean_absolute_difference_as_percent_of_the_mean_size": 1.0, "mean_absolute_difference_in_changes_between_members_as_percent_of_their_mean_size": 5.2}}}, {"quantity": "shift from the substrate's own line, of a surface atom that the species has changed, in eV", "methods_and_checks": ["Plane-wave PAW DFT in VASP 6.6.1, as the difference of total energies with and without a core hole, corrected on a surface for the hole's periodic images. Each functional takes the same structure, which r²SCAN+rVV10 in our DFT code relaxed, mostly from a learned potential's proposal. Each element's binding energies are tied to one measured line, so the functionals' agreement on their size shows little, and it's their changes between members that test them. The runs have a frozen core, and on our test molecules r²SCAN's 2p shifts of Al, Si, P and S were on average 6 to 7% larger than all-electron PySCF's, by up to 0.6 eV, and some metals' were off by as large a share or more. A small shift whose initial- and final-state parts nearly cancel can be off by a larger one. A member with unlike atoms of an element gives the sort that its note names. Unless the quantity names an element, that atom can be of another element from one member to the next, as the one that binds comes first. Outside metals each face has its own zero, its vacuum level, so a change of binding energy between faces includes that of their potentials, and spectra wouldn't show it as it stands. Members can differ in their site and coverage, and their own records have the known errors."], "members": [{"member": "PH3", "note": "3d5/2 of surface Ru bonded to 6 Al and 4 Ru, and to P of the species; its sort is unchecked against measurements", "r²SCAN": 0.28, "RPBE": 0.26, "PBEsol": 0.24}, {"member": "H2S", "note": "3d5/2 of surface Ru bonded to 6 Al and 4 Ru, and to S of the species; its sort is unchecked against measurements", "r²SCAN": 0.18, "RPBE": 0.16, "PBEsol": 0.15}, {"member": "HCl", "note": "3d5/2 of surface Ru bonded to 6 Al and 4 Ru, and to Cl of the species; its sort is unchecked against measurements", "r²SCAN": 0.06, "RPBE": 0.05, "PBEsol": 0.07}], "agreement": {"margin": 0.1, "all methods": {"on_each_member's_sign": {"agree": 2, "disagree": 0, "too_close_to_tell": 1}, "on_each_pair's_order": {"agree": 1, "disagree": 0, "too_close_to_tell": 2}}, "RPBE against r²SCAN": {"on_each_member's_sign": {"agree": 2, "disagree": 0, "too_close_to_tell": 1}, "on_each_pair's_order": {"agree": 2, "disagree": 0, "too_close_to_tell": 1}, "mean_difference": -0.0167, "mean_absolute_difference_as_percent_of_the_mean_size": 9.6, "mean_absolute_difference_in_changes_between_members_as_percent_of_their_mean_size": 4.5}, "PBEsol against r²SCAN": {"on_each_member's_sign": {"agree": 2, "disagree": 0, "too_close_to_tell": 1}, "on_each_pair's_order": {"agree": 1, "disagree": 0, "too_close_to_tell": 2}, "mean_difference": -0.02, "mean_absolute_difference_as_percent_of_the_mean_size": 15.4, "mean_absolute_difference_in_changes_between_members_as_percent_of_their_mean_size": 22.7}}}]}